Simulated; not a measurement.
{"formula": "C20H6F10N2O2", "space_group": "P-1", "property": "relaxed structure and formation energy", "method": {"name": "r²SCAN+rVV10", "program": "dft", "known_error": "On molecular and organic crystals with hydrogen in our tests, none with a Hubbard U, it put 14 formation energies 0.1 eV per atom below their measured enthalpies, and made volumes 5% too small, on average. Its competing phases and elements may have used any of our builds. Put on one zero, their energies agreed within 0.13 meV per atom in nine of ten, but about one magnetic run in fifty ended in another state."}, "notes": ["The hull is built from a list of measured and predicted phases of these elements, in the same method. Most of those were relaxed by a learned potential and then loosely by DFT, which in a few left the potential's cell as it was.", "The cohesive energy is relative to free atoms, and not to free molecules.", "An organic compound can lie far above the hull and still keep, since its bonds change only over high barriers.", "The groups are judged by their atoms' distances, and leave out bonds to metals.", "A label such as C1 counts that element's sites, in the structure's order.", "The formation energy is relative to graphite, H₂ molecules, O₂ molecules, N₂ molecules and F₂ molecules.", "Our list of phases has no other structure of this formula, so none was compared.", "In a crystal of molecules, the gap in r²SCAN+rVV10 was typically 35 to 45% narrower than by G₀W₀ in our tests."], "values": {"formation_energy_eV_per_atom": -0.561, "energy_above_hull_meV_per_atom": 314, "cohesive_energy_eV_per_atom": 5.37, "band_gap_eV": 3.45, "gap_is_direct": false, "least_direct_gap_eV": 3.48, "density_g_per_cm3": 1.92, "volume_Å3_per_atom": 10.72, "magnetic_order": "none", "covalent_groups_of_non_metals_per_formula_unit": {"C20H6F10N2O2": 1}, "dimensions_of_bonding": 0, "is_polar": false, "nearest_neighbours_Å": {"H–N": 1.02, "C–H": 1.08, "C–O": 1.23, "C–F": 1.32, "C–C": 1.38}, "neighbours": {"C1 and C16": "1 O at 1.23 Å, 1 N at 1.34 to 1.35 Å and 1 C at 1.50 Å", "C2, C4, C11, C12, C13, C14, C15, C18, C19 and C20": "1 F at 1.32 to 1.34 Å and 2 C at 1.38 to 1.40 Å", "C3, C8, C9 and C10": "1 H at 1.08 Å and 2 C at 1.39 Å (C–C–C 120°)", "C5 and C7": "2 C at 1.39 to 1.40 Å and 1 N at 1.41 to 1.42 Å", "C6 and C17": "3 C at 1.39 to 1.50 Å", "H1": "1 N at 1.02 Å, facing 1 O at 1.79 Å (N–H···O 146°)", "H2, H3, H4 and H5": "1 C at 1.08 Å", "H6": "1 N at 1.02 Å, facing 1 O at 2.04 Å (N–H···O 164°)", "O1 and O2": "1 C at 1.23 Å", "N1 and N2": "1 H at 1.02 Å and 2 C at 1.34 to 1.42 Å (C–N–C 120 to 124°)", "F1, F2, F3, F4, F5, F6, F7, F8, F9 and F10": "1 C at 1.32 to 1.34 Å"}, "lowest_mixture_of_other_formulas": [{"formula": "C", "share_of_atoms": 0.434}, {"formula": "NH4(HF)3F", "space_group": "R3c", "share_of_atoms": 0.257, "formation_energy_eV_per_atom": -1.365, "structure_is_from": "the Materials Project"}, {"formula": "CF4", "space_group": "C2/c", "share_of_atoms": 0.205, "formation_energy_eV_per_atom": -2.036, "structure_is_from": "the Materials Project"}, {"formula": "CO2", "space_group": "Pa-3", "share_of_atoms": 0.075, "formation_energy_eV_per_atom": -1.384, "structure_is_from": "the Materials Project"}, {"formula": "N2", "space_group": "P4_2/mnm", "share_of_atoms": 0.029, "formation_energy_eV_per_atom": -0.047, "structure_is_from": "the Materials Project"}], "energy_above_that_mixture_meV_per_atom": 314}, "structure": {"cell": {"a": 4.924, "b": 10.166, "c": 17.649, "alpha": 101.94, "beta": 96.72, "gamma": 91.48}, "sites": [["C", "2i", 0.0369, 0.1426, 0.1747], ["C", "2i", 0.0476, 0.1491, 0.3176], ["C", "2i", 0.0464, 0.7908, 0.079], ["C", "2i", 0.0459, 0.89, 0.6189], ["C", "2i", 0.0712, 0.7739, 0.9422], ["C", "2i", 0.0714, 0.9032, 0.7587], ["C", "2i", 0.0964, 0.3445, 0.0747], ["C", "2i", 0.135, 0.3215, 0.9382], ["C", "2i", 0.1466, 0.8399, 0.0192], ["C", "2i", 0.2044, 0.3899, 0.015], ["C", "2i", 0.1941, 0.6255, 0.3003], ["C", "2i", 0.201, 0.6913, 0.3776], ["C", "2i", 0.2679, 0.9822, 0.6309], ["C", "2i", 0.2863, 0.9991, 0.769], ["C", "2i", 0.3867, 0.0372, 0.7063], ["C", "2i", 0.3829, 0.4602, 0.1926], ["C", "2i", 0.3788, 0.5291, 0.2762], ["C", "2i", 0.395, 0.6602, 0.4337], ["C", "2i", 0.4179, 0.4358, 0.5885], ["C", "2i", 0.4267, 0.4995, 0.6661], ["H", "2i", 0.0368, 0.5676, 0.8211], ["H", "2i", 0.1081, 0.8415, 0.1391], ["H", "2i", 0.2169, 0.3589, 0.8919], ["H", "2i", 0.2787, 0.9308, 0.0319], ["H", "2i", 0.3324, 0.4818, 0.0293], ["H", "2i", 0.3555, 0.8323, 0.8722], ["O", "2i", 0.2848, 0.1528, 0.1726], ["O", "2i", 0.4, 0.5567, 0.8351], ["N", "2i", 0.1372, 0.4184, 0.1525], ["N", "2i", 0.1538, 0.8269, 0.8796], ["F", "2i", 0.0072, 0.6628, 0.2487], ["F", "2i", 0.0264, 0.7866, 0.3972], ["F", "2i", 0.0745, 0.1605, 0.4529], ["F", "2i", 0.253, 0.2425, 0.3323], ["F", "2i", 0.231, 0.4656, 0.5346], ["F", "2i", 0.2458, 0.593, 0.684], ["F", "2i", 0.3638, 0.0191, 0.5708], ["F", "2i", 0.3983, 0.0605, 0.8402], ["F", "2i", 0.4038, 0.7213, 0.5079], ["F", "2i", 0.4023, 0.8727, 0.2815]], "relaxed_in": "r²SCAN+rVV10", "before_relaxation": {"source": "a measured one from the Crystallography Open Database", "space_group": "P-1", "cell": {"a": 4.939, "b": 10.598, "c": 17.812, "alpha": 101.13, "beta": 97.11, "gamma": 91.72}, "sites": [["C", "2i", 0.0344, 0.1453, 0.1765], ["C", "2i", 0.0372, 0.1488, 0.3177], ["C", "2i", 0.0454, 0.7873, 0.0736], ["C", "2i", 0.0563, 0.8929, 0.6205], ["C", "2i", 0.0705, 0.7687, 0.9384], ["C", "2i", 0.073, 0.9021, 0.7573], ["C", "2i", 0.0931, 0.3448, 0.0768], ["C", "2i", 0.1287, 0.3206, 0.9421], ["C", "2i", 0.1437, 0.8343, 0.0137], ["C", "2i", 0.1988, 0.3882, 0.0175], ["C", "2i", 0.2029, 0.6236, 0.2977], ["C", "2i", 0.2123, 0.6875, 0.3731], ["C", "2i", 0.2654, 0.985, 0.6336], ["C", "2i", 0.2799, 0.997, 0.7686], ["C", "2i", 0.3781, 0.038, 0.7079], ["C", "2i", 0.3799, 0.4599, 0.1929], ["C", "2i", 0.3801, 0.5285, 0.2755], ["C", "2i", 0.4007, 0.6566, 0.4295], ["C", "2i", 0.4202, 0.4367, 0.5907], ["C", "2i", 0.4324, 0.4996, 0.6661], ["H", "2i", 0.014, 0.563, 0.823], ["H", "2i", 0.0991, 0.8301, 0.1256], ["H", "2i", 0.202, 0.3495, 0.9011], ["H", "2i", 0.2597, 0.9105, 0.0244], ["H", "2i", 0.3181, 0.4633, 0.0281], ["H", "2i", 0.335, 0.823, 0.87], ["O", "2i", 0.2813, 0.1514, 0.1735], ["O", "2i", 0.4051, 0.5545, 0.8343], ["N", "2i", 0.1348, 0.4165, 0.1541], ["N", "2i", 0.1551, 0.8193, 0.8756], ["F", "2i", 0.0176, 0.6603, 0.2452], ["F", "2i", 0.0403, 0.7814, 0.3916], ["F", "2i", 0.0581, 0.1587, 0.452], ["F", "2i", 0.2365, 0.2432, 0.3332], ["F", "2i", 0.2355, 0.4671, 0.5358], ["F", "2i", 0.2568, 0.5924, 0.683], ["F", "2i", 0.3609, 0.0239, 0.5741], ["F", "2i", 0.387, 0.0559, 0.8404], ["F", "2i", 0.4127, 0.7181, 0.5028], ["F", "2i", 0.4188, 0.8704, 0.2791]]}}, "measured": ["Measured at 123 K: a = 4.939 Å, b = 10.598 Å, c = 17.812 Å, α = 101.13°, β = 97.11° and γ = 91.72° (Chem.Commun., 2012; COD 7108413). The relaxed volume is 5.4% smaller. In the measured cell, the relaxed fractional coordinates put every atom but H within 0.14 Å of its measured place, and every H within 0.25 Å. A measured place of H is often rough, above all where it was found with X-rays, which hardly see H and put it too near the atom that it is bonded to."], "notes_on_the_results": {"notes": ["DFT reaches this structure both by itself and after a learned potential has taken the relaxation's first steps. No distortion of lower symmetry was looked for, except any that an order of spins or orbitals brings, so the crystal may be unstable against one.", "Its volume ends 5% smaller than in the measured structure from which it began. The calculation leaves out thermal and zero-point expansion.", "The strongest bonds, judged by their lengths, form separate C₂₀H₆O₂N₂F₁₀ groups, and the shortest contact between those is H–O at 1.79 Å. Between atoms other than H it is F–F at 2.63 Å.", "No moments survive from a start with parallel spins.", "The band gap is indirect, from the zone-boundary point k = (0, 0, 0.5) to the zone-boundary point k = (0, 0.5, −0.5). The least direct gap lies at a point near k = (0.02, −0.39, 0.45). Here k is in the reciprocal axes of the conventional cell."]}, "run_times": {"relaxation_and_ground_state": ["The learned potential PET-MAD, first guess at the structure, which DFT may not use (80 atoms): 46 s on 4 vCPUs (Intel Xeon).", "r²SCAN+rVV10 single point, 2 runs (80 atoms, 12 k-points, spin-polarised): 13 to 24 s each on 16 vCPUs (Intel Xeon).", "r²SCAN+rVV10 relaxation, 5 runs (80 atoms): from 20 s (8 k-points, 7 steps) to 49 s (12 k-points, 13 steps) on 16 vCPUs (Intel Xeon), summing to 2.6 min.", "r²SCAN+rVV10 single point with band energies, 3 runs (80 atoms, 12 k-points): from 22 s (bands at 15 k-points) to 52 s (bands at 58 k-points) on 16 vCPUs (Intel Xeon), summing to 1.8 min.", "Together these used 84 vCPU-minutes."]}}